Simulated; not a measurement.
{"formula": "TaCoNiZn", "space_group": "F-43m", "property": "magnetic ground state among collinear orders", "method": {"name": "r²SCAN", "program": "dft", "known_error": "On metals of V to Ni other than oxides and halides in our tests, it told rightly whether a magnet has a net moment or is an antiferromagnet in 82 of 96, made strong magnets' net moments 14% too large on average, and gave moments to 13 of 22 that have no magnetic order. Its competing phases and elements may have used any of our builds. Put on one zero, their energies agreed within 0.13 meV per atom in nine of ten, but about one magnetic run in fifty ended in another state."}, "notes": ["The moments are spins alone, and a site's is that within a sphere whose radius is about 0.4 of its atom's shortest bond.", "The values with spin–orbit coupling rest on a further run, with no atom moved and the spins started along c. All the others leave it out.", "The polarisation is averaged over about 0.1 eV.", "Moments that are too large can reverse the polarisation's sign, as they do in iron.", "r²SCAN puts the magnetic metals Cr, Fe and Co too low in energy beside many of their compounds, so one that has been made can seem unstable, most of all where that element is among its competing phases.", "In our tests r²SCAN made most magnetic metals' net moments too large, a few by over half. A weak moment can be several times too large, and even a large one may not be real."], "caution": "Some of these results are doubtful; see the notes after them.", "structure": {"cell": {"a": 5.916}, "sites": [["Ta", "4a", 0, 0, 0], ["Co", "4c", 0.25, 0.25, 0.25], ["Ni", "4d", 0.75, 0.75, 0.75], ["Zn", "4b", 0.5, 0.5, 0.5]], "relaxed_in": "r²SCAN", "starting_structure": "a calculated one from the Open Quantum Materials Database"}, "values": {"magnetic_order": "ferromagnetic", "kind_of_order_is_decided_in_this_method": true, "net_moment_μB_per_formula_unit": 1.99, "magnetisation_T": 0.45, "site_moments_μB": {"Co": 1.43, "Ni": 0.58}, "spin_polarisation_at_fermi_level_percent": 65, "with_spin_orbit": {"sizes_of_spin_moments_μB": {"Co": 1.42, "Ni": 0.58}, "net_spin_moment_μB_per_formula_unit": 1.97}, "without_it_on_the_same_k_points": {"sizes_of_spin_moments_μB": {"Co": 1.43, "Ni": 0.58}, "net_spin_moment_μB_per_formula_unit": 1.98}, "list_of_orders": [{"order": "parallel spins", "energy_meV_per_magnetic_atom": 0}, {"order": "spins opposed in 2/3 of the Co–Co pairs at 4.18 Å (0.1 μB on Ni)", "energy_meV_per_magnetic_atom": 14.7}, {"order": "spins opposed in 1/6 of the Co–Ni pairs at 2.96 Å and 1/3 of the Co–Co pairs at 4.18 Å (0.3 μB on Ni)", "energy_meV_per_magnetic_atom": 19.0}]}, "ground_state": {"method": "r²SCAN", "program": "dft", "energy_above_hull_meV_per_atom": 11}, "notes_on_the_results": {"notes": ["By their coarse meshes of k-points, the list's energies can be several meV off.", "This is the lowest state found from eight collinear starts. The list's distances and energies, per Co or Ni atom, are from rougher runs with fewer k-points, on the structure relaxed from parallel spins. With the two compared states relaxed and with the full k-points, the best other state lies 13.5 meV per Co or Ni atom higher. The list leaves out further states, from +23 up.", "The minority spin has a gap of 0.29 eV, with the Fermi level within 0.05 eV of its upper edge."]}}